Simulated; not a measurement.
{"formula": "BaTb2Te4", "space_group": "Pnma", "property": "orbital make-up of the electronic states", "method": {"name": "r²SCAN+rVV10, with Löwdin's projections of the states", "program": "our DFT code", "known_error": "In our tests on 61 crystals, our DFT code and VASP agreed within 0.05 eV on a centre and 1 point on a share nine times in ten, but another choice of orbitals often changes a share by 10 to 60% of itself, and typically moves a centre by 0.1 eV, or by 0.3 for an early metal's d and 0.7 for a metal's p."}, "notes": ["Our DFT code projects the states on free atoms' orbitals, made orthogonal by Löwdin's method, and our own script averages over energy, so counts and shares are approximate.", "A shell's centre is the mean energy of the middle 80% of its filled states, over all its element's atoms, and its marks are the means around their 10% and 90% points. Its count includes its share of the bonds, so a formally empty shell has one too.", "Energies are from the valence-band top, and states are counted down to −17 eV. A shell may have gaps between its marks, so its centre is a mean and needn't be a level. Weight in a distant band can pull a mark far out, and the centre too.", "The shares of the highest filled and the lowest empty state are means over any states that are degenerate with them. Those within 0.3 eV can differ, since a flatter band nearby can outweigh that state.", "The rest of the states lies in shells that aren't named, such as most elements' outer s, or in no orbital, as between the atoms. Most metals' empty p shells aren't projected on, so their neighbours' counts and shares take in part of that weight.", "The empty d shell of Ba is projected on for the shares, and not for the counts.", "The d shells of Ba and Tb are wide enough to take in part of the neighbours' states, so their weight in the filled states can be too high.", "These states are calculated without spin–orbit coupling, which would split Ba 5p and Te 5p.", "The remaining notes are on the crystal's structure and ground state.", "Tb is calculated as trivalent, with its 4f electrons held in the core, so their moment and levels are left out. Its PAW file is pslibrary's, regenerated with an added f projector that was set by agreement with VASP.", "Without spin–orbit coupling, a narrow gap in r²SCAN+rVV10 of a compound of Sb, Te, Hg or Tl can be too wide as well as too narrow.", "With spin–orbit coupling a gap in r²SCAN+rVV10 is usually too narrow, so it needn't be nearer the real one than the gap without.", "The ground state's values with spin–orbit coupling are our DFT code's without it, plus the changes that VASP finds in r²SCAN, since our DFT code can't add it with our PAW files that hold 4f electrons in the core."], "caution": "The crystal's structure or ground state is in some doubt; see the notes after the results.", "values": {"filled_shells": {"Ba 5p": {"electrons_per_atom": 6.0, "centre_eV": -13.33, "lower_mark_eV": -13.5, "upper_mark_eV": -12.9}, "Tb 5d": {"electrons_per_atom": 1.9, "centre_eV": null, "lower_mark_eV": null, "upper_mark_eV": -1.1}, "Te 5s": {"electrons_per_atom": 1.7, "centre_eV": -10.38, "lower_mark_eV": -10.8, "upper_mark_eV": -9.9}, "Te 5p": {"electrons_per_atom": 4.8, "centre_eV": -1.99, "lower_mark_eV": -3.3, "upper_mark_eV": -0.8}}, "shares_within_0.3_eV_of_the_valence_band_top_percent": {"Te 5p": 92, "Tb 5d": 5, "Ba 5d": 1, "the rest": 2}, "shares_within_0.3_eV_of_the_conduction_band_bottom_percent": {"Tb 5d": 60, "Ba 5d": 27, "Te 5p": 5, "the rest": 8}, "shares_of_the_highest_filled_state_percent": {"Te 5p": 94, "Tb 5d": 3, "the rest": 2}, "shares_of_the_lowest_empty_state_percent": {"Tb 5d": 60, "Ba 5d": 28, "Te 5p": 2, "the rest": 9}}, "structure": {"cell": {"a": 13.714, "b": 4.462, "c": 16.214}, "sites": [["Ba", "4c", 0.2387, 0.25, 0.1694], ["Tb", "4c", 0.0598, 0.25, 0.3909], ["Tb", "4c", 0.0812, 0.25, 0.9035], ["Te", "4c", 0.0911, 0.25, 0.5769], ["Te", "4c", 0.2952, 0.25, 0.8382], ["Te", "4c", 0.3718, 0.25, 0.5291], ["Te", "4c", 0.4731, 0.25, 0.2839]], "relaxed_in": "r²SCAN+rVV10", "starting_structure": "a measured one from the Crystallography Open Database"}, "ground_state": {"method": "r²SCAN+rVV10", "program": "our DFT code", "energy_above_hull_meV_per_atom": 0, "magnetic_order_without_4f_moments": "none"}, "notes_on_the_results": {"notes": ["Part of Tb 5d lies far down, among the s bands, which pull its lower mark down to −9.1 eV, and can pull its centre too, which comes out at −2.75 eV, so neither is given as a value.", "The highest energy at which Ba 5p holds most of the states is −13.16 eV, and the next band begins 1.90 eV above that.", "The remaining notes are on the crystal's structure and ground state.", "The ground state's band edges weren't searched for again with spin–orbit coupling, so its gap with that may be too wide."]}, "run_times": {"this_property": ["Our DFT code, r²SCAN+rVV10 single point with density of states, 2 runs (28 atoms, 54 k-points, 208-point k-mesh for the density of states): 3.1 to 3.2 min each on 16 vCPUs (AMD EPYC).", "Of these, the runs added for the analysis of the shells (methods run: r²SCAN+rVV10) used 50 vCPU-minutes.", "Of these, the runs added for the analysis of the band edges (methods run: r²SCAN+rVV10) used 51 vCPU-minutes.", "A calculation may also rest on runs that weren't added for it."]}}